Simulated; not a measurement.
{"formula": "Pr3Co4Sn13", "space_group": "Pm-3n", "property": "orbital make-up of the electronic states", "method": {"name": "r²SCAN, with Löwdin's projections of the states", "program": "our DFT code", "known_error": "In our tests on 61 crystals, our DFT code and VASP agreed within 0.05 eV on a centre and 1 point on a share nine times in ten, but another choice of orbitals often changes a share by 10 to 60% of itself, and typically moves a centre by 0.1 eV, or by 0.3 for an early metal's d and 0.7 for a metal's p."}, "notes": ["Our DFT code projects the states on free atoms' orbitals, made orthogonal by Löwdin's method, and our own script averages over energy, so counts and shares are approximate.", "A shell's centre is the mean energy of the middle 80% of its filled states, over all its element's atoms, and its marks are the means around their 10% and 90% points. Its count includes its share of the bonds, so a formally empty shell has one too.", "Energies are from the Fermi level, and states are counted down to −12 eV, or −17 for Pr 5d, Sn 5s and Sn 5p. A shell may have gaps between its marks, so its centre is a mean and needn't be a level. Weight in a distant band can pull a mark far out, and the centre too.", "Densities of states are of both spins, and are converged to about 5%, except beside narrow peaks and in dips. Those at the Fermi level are averaged over about 0.1 eV, so beside a steep edge they take in its tail.", "The rest of the states lies in shells that aren't named, such as most elements' outer s, or in no orbital, as between the atoms. Most metals' empty p shells aren't projected on, so their neighbours' counts and shares take in part of that weight.", "The d shell of Pr is wide enough to take in part of the neighbours' states, so its weight in the filled states and at the Fermi level can be too high.", "These states are calculated without spin–orbit coupling, which would split Sn 5p.", "The remaining notes are on the crystal's structure and ground state.", "Pr is calculated as trivalent, with its 4f electrons held in the core, so their moment and levels are left out. Its PAW file is pslibrary's, regenerated with an added f projector that was set by agreement with VASP.", "r²SCAN puts the magnetic metals Cr, Fe and Co too low in energy beside many of their compounds, so one that has been made can seem unstable, most of all where that element is among its competing phases. r²SCAN puts grey tin, the reference for Sn, about 0.1 eV per atom too far below white tin, the metal (against the real difference in Mehl et al., arXiv:2010.07168). So a metal's formation energy can be about 0.1 eV too high for each Sn atom, as our fit to measured intermetallics also finds, with a wide scatter. That changes its energy above the hull only where elemental Sn is a competing phase.", "The ground state's values with spin–orbit coupling are our DFT code's without it, plus the changes that VASP finds in r²SCAN, since our DFT code can't add it with our PAW files that hold 4f electrons in the core."], "structure": {"cell": {"a": 9.602}, "sites": [["Pr", "6c", 0.25, 0, 0.5], ["Co", "8e", 0.25, 0.25, 0.25], ["Sn", "2a", 0, 0, 0], ["Sn", "24k", 0, 0.1579, 0.3015]], "relaxed_in": "r²SCAN", "starting_structure": "a calculated one from the Materials Project"}, "values": {"filled_shells": {"Pr 5d": {"electrons_per_atom": 2.4, "centre_eV": -2.83, "lower_mark_eV": -7.6, "upper_mark_eV": -0.6}, "Co 3d": {"electrons_per_atom": 8.1, "centre_eV": -1.62, "lower_mark_eV": -2.9, "upper_mark_eV": -0.8}, "Sn 5s": {"electrons_per_atom": 1.5, "centre_eV": -7.27, "lower_mark_eV": -10.1, "upper_mark_eV": -2.7}, "Sn 5p": {"electrons_per_atom": 2.6, "centre_eV": -3.23, "lower_mark_eV": -7.9, "upper_mark_eV": -0.8}}, "states_at_the_fermi_level_per_eV_per_atom": 0.36, "mean_states_per_eV_per_atom_in_ranges_from_the_fermi_level": {"−1.5 to 0 eV": 0.82, "−0.3 to 0 eV": 0.49, "0 to 0.3 eV": 0.33, "0 to 1.5 eV": 0.53}, "shares_at_the_fermi_level_percent": {"Sn 5p": 43, "Co 3d": 27, "Pr 5d": 17, "Sn 5s": 8, "the rest": 6}, "states_at_the_fermi_level_per_eV_per_atom_of_its_element": {"Pr 5d": 0.4, "Co 3d": 0.48, "Sn 5s": 0.042, "Sn 5p": 0.24}}, "ground_state": {"method": "r²SCAN", "program": "our DFT code", "energy_above_hull_meV_per_atom": 35, "magnetic_order_without_4f_moments": "none"}, "notes_on_the_results": {"notes": ["Within 1.5 eV of the Fermi level the density of states, per eV and atom and averaged over about 0.1 eV, is highest (1.42) at −1.00 eV. It stays above half of that from −2.28 to −0.83 eV, which reaches beyond those 1.5 eV. Within 1.5 eV of the Fermi level it is lowest (0.22) at +0.15 eV."]}, "run_times": {"this_property": ["Our DFT code, r²SCAN single point with density of states (40 atoms, 4×4×4 k-mesh, 7×7×7 k-mesh for the density of states): 2.4 min on 16 vCPUs (Intel Xeon)."]}}